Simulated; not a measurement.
{"title": "The residual resistivity of RuAl (CsCl type) with W on sites of Al, 2.8 for each 100 of all its sites, which is 6% of its Al sites", "composition, at.%": {"Ru": 50.0, "Al": 47.2, "W": 2.8}, "the perfect crystal": "RuAl (CsCl type), Pm-3m (221)", "series": ["The residual resistivity of RuAl (CsCl type) with W on sites of Al", "The residual resistivity of RuAl (CsCl type) with defects, about 3 for each 100 of all the crystal's sites", "The residual resistivity of aluminides with W on sites of Al, about 3 for each 100 of all the crystal's sites"], "method": "The Kubo–Greenwood formula, summed by our own script on the levels and velocities of plane-wave PAW DFT in VASP 6.6.1, in r²SCAN, PBEsol and LDA, all on structures that PBEsol relaxed at 400 eV on 2×2×2 k-points. Each method has one self-consistent run on each cell, on 8 other inequivalent k-points, at 400 eV, with a Gaussian smearing of 0.1 eV and the PBE PAW datasets Al, Ru and W. The runs have no spin, and no moments were tried. A periodic cell conducts perfectly by itself, so each one's conductivity, as a mean over directions, was summed with an added scattering rate η of 0.1 to 0.5 eV (a Lorentzian's half width), and fitted to 1/(ρ + aη) + cη. The result is the cells' mean ρ, and the extrapolation is our own. The atoms are at rest, so it leaves out phonons, as well as grain boundaries, surfaces, spin–orbit coupling and localisation beyond the cell.", "structures found by": "Three supercells of different shapes each had 106 Ru and 106 Al sites. In each, 6 random Al atoms were replaced by W. Each cell was shaken and relaxed on the learned potential PET-MAD, and PBEsol then relaxed its atoms and its cell. The disorder is frozen in, and wasn't annealed. We didn't calculate whether the crystal would hold so much, or would hold it in this form, so a real film may instead have other defects, clusters or a second phase.", "our tests": "We compared about 680 of our results with about 3 defects for each 100 sites, in PBEsol, with the dilute limit by another method and program, which they needn't match exactly. In hosts with ample carriers, about 530 defects with no spin gave a median of 0.99 times that limit, with four fifths between 0.78 and 1.22 times, and all between 0.3 and 2.5. Another 70 weak scatterers, whose limit is under 5 µΩ·cm, gave 0.8 to 2.3 times, and 34 that were run with spin 0.2 to 1.9. In semimetals and other hosts with few carriers, 46 gave 0.1 to 3.3 times. That leaves out the cases that we call unresolved and ten whose guests lay in another place, and no larger amount was compared. The functionals share these errors, so their spread is no bound on them.", "lab check": "This method narrowly passed its lab check on crystals. r²SCAN (or PBEsol, for three with moments) was off by a factor of 1.32 on average, where our limit for passing is 1.35, against the measured residual resistivities of 21 crystals with 2 to 26% of vacancies or solutes. It gave 0.6 to 1.3 times the measured value, but 3.5 times for one nitride whose perfect crystal is unstable. It put in the right order all ten pairs that differ only in amount, and whose measured values differ by over 20%. None had interstitials or exchanged atoms, and none was of NiAl, TiN, Ru, Mo, Rh or Ir.", "results": {"r²SCAN": {"the residual resistivity, in µΩ·cm": 13.4, "the same from each cell alone, µΩ·cm": [12.9, 12.4, 14.9], "the same from η of 0.2 to 0.6 eV, µΩ·cm": 14.5, "the same for the perfect crystal, which should give zero, µΩ·cm": 0.2, "states at the Fermi level, per eV and atom": 0.71, "the perfect crystal's states there": 0.78}, "PBEsol": {"the residual resistivity, in µΩ·cm": 13.4, "the same from each cell alone, µΩ·cm": [12.6, 13.2, 14.5], "the same from η of 0.2 to 0.6 eV, µΩ·cm": 14.5, "the same for the perfect crystal, which should give zero, µΩ·cm": 0.2, "states at the Fermi level, per eV and atom": 0.74, "the perfect crystal's states there": 0.81}, "LDA": {"the residual resistivity, in µΩ·cm": 13.5, "the same from each cell alone, µΩ·cm": [12.6, 13.3, 14.5], "the same from η of 0.2 to 0.6 eV, µΩ·cm": 14.6, "the same for the perfect crystal, which should give zero, µΩ·cm": 0.2, "states at the Fermi level, per eV and atom": 0.74, "the perfect crystal's states there": 0.81}}, "the methods' range, as % of their mean": 1, "the resistivity over the number of defects for each 100 of all the sites, µΩ·cm": {"r²SCAN": 4.7, "PBEsol": 4.7, "LDA": 4.8}, "the relaxed cells, in PBEsol": {"density, g/cm³": 8.56, "the perfect crystal's density, g/cm³": 8.06, "swelling over the perfect crystal with as many sites, % by volume (unsure by 0.5 points or more)": 0.7, "the largest principal strain of any cell against the perfect crystal, at equal volumes, % (unsure by up to 2 points)": 0.2, "rms move of the atoms from their sites, Å": 0.02, "shortest and typical distance from an atom of the first element to the nearest of the second, Å": {"W–W": [3.11, 4.72], "W–Al": [2.91, 2.97], "W–Ru": [2.53, 2.57], "Al–Al": [2.93, 2.96], "Al–Ru": [2.55, 2.57], "Ru–Ru": [2.95, 2.97]}}, "the first cell": {"vectors, Å": [[-0.001, -11.931, 5.971], [2.984, -5.966, -11.943], [14.92, 2.984, 2.985]], "atoms, Å": [["Al", 4.45, -10.46, -7.48], ["Al", 4.47, -16.39, -4.49], ["Al", 4.46, -13.43, -4.48], ["Al", 4.47, -13.43, -1.49], ["Al", 4.45, -10.44, -4.47], ["Al", 4.46, -10.45, -1.47], ["Al", 4.47, -10.44, 1.48], ["Al", 4.46, -10.43, 4.48], ["Al", 4.46, -7.46, -4.47], ["Al", 4.47, -7.46, -1.46], ["Al", 4.46, -7.44, 1.48], ["Al", 4.46, -7.45, 4.46], ["Al", 4.46, -4.45, -7.48], ["Al", 4.48, -4.46, -4.47], ["Al", 4.46, -4.45, -1.46], ["Al", 4.49, -4.49, 1.48], ["Al", 7.47, -10.45, -7.48], ["Al", 4.47, -13.44, 1.48], ["Al", 4.48, -1.48, -1.47], ["Al", 4.46, -1.52, 1.49], ["Al", 7.46, -16.38, -4.49], ["Al", 7.43, -13.43, -4.48], ["Al", 7.45, -13.43, -1.48], ["Al", 7.46, -10.45, -1.46], ["Al", 7.46, -10.44, 1.47], ["Al", 7.47, -7.46, -7.48], ["Al", 7.46, -7.46, -1.47], ["Al", 7.46, -7.45, 1.48], ["Al", 7.48, -7.46, 4.45], ["Al", 10.46, -13.42, -4.48], ["Al", 7.46, -4.46, -7.47], ["Al", 7.47, -4.44, -4.46], ["Al", 7.46, -4.46, -1.49], ["Al", 7.46, -4.47, 1.49], ["Al", 7.48, -4.48, 4.46], ["Al", 7.44, -13.42, 1.5], ["Al", 7.46, -1.5, -1.49], ["Al", 7.46, -1.5, 1.5], ["Al", 10.45, -7.46, -7.49], ["Al", 7.46, -10.43, 7.46], ["Al", 10.47, -13.42, -1.47], ["Al", 10.47, -10.45, -4.48], ["Al", 10.46, -10.45, -1.47], ["Al", 10.45, -10.45, 1.48], ["Al", 10.46, -10.44, 4.48], ["Al", 10.46, -7.46, -4.48], ["Al", 10.46, -7.44, -1.48], ["Al", 10.46, -7.44, 1.47], ["Al", 10.45, -7.45, 4.48], ["Al", 13.45, -13.39, -4.48], ["Al", 10.45, -4.47, -4.47], ["Al", 10.47, -4.45, -1.48], ["Al", 10.44, -4.47, 1.49], ["Al", 10.43, -4.48, 4.48], ["Al", 10.47, -1.5, -4.48], ["Al", 10.46, -1.5, -1.49], ["Al", 10.48, -1.52, 1.49], ["Al", 13.43, -7.47, -7.46], ["Al", 10.46, 1.49, 1.49], ["Al", 13.44, -13.41, -1.49], ["Al", 13.42, -10.43, -4.48], ["Al", 13.42, -10.44, -1.5], ["Al", 13.41, -10.42, 1.48], ["Al", 13.41, -10.42, 4.48], ["Al", 13.44, -7.47, -4.46], ["Al", 13.43, -7.45, -1.5], ["Al", 13.43, -7.45, 1.49], ["Al", 13.42, -7.47, 4.48], ["Al", 13.42, -7.45, 7.46], ["Al", 13.45, -4.48, -7.46], ["Al", 13.43, -4.5, -4.48], ["Al", 13.43, -4.48, -1.5], ["Al", 13.42, -4.5, 1.51], ["Al", 13.43, -4.48, 4.48], ["Al", 16.41, -10.43, -4.48], ["Al", 13.44, -1.48, -4.47], ["Al", 13.41, -1.49, -1.5], ["Al", 13.42, -1.49, 1.51], ["Al", 13.41, -1.51, 4.46], ["Al", 13.41, 1.51, 1.52], ["Al", 16.4, -4.47, -7.47], ["Al", 16.39, -13.4, -1.51], ["Al", 16.41, -10.44, -1.49], ["Al", 16.41, -10.43, 1.48], ["Al", 1.48, -13.4, 1.5], ["Al", 16.4, -7.47, -4.47], ["Al", 16.4, -7.47, -1.48], ["Al", 1.49, -10.44, -1.5], ["Al", 1.49, -10.45, 1.49], ["Al", 1.49, -10.45, 4.48], ["Al", 16.39, -4.48, -4.48], ["Al", 16.41, -4.49, -1.48], ["Al", 1.49, -7.47, -1.49], ["Al", 1.49, -7.45, 1.49], ["Al", 4.45, -13.44, -7.49], ["Al", 16.4, -1.48, -4.49], ["Al", 1.48, -4.47, -1.47], ["Al", 1.48, -4.48, 1.49], ["Al", 1.49, -1.48, -1.48], ["Al", 4.47, -7.46, -10.47], ["Ru", 14.91, -2.98, 5.96], ["Ru", 17.9, -14.9, -2.97], ["Ru", 2.98, -14.91, -5.98], ["Ru", 2.97, -14.92, -2.99], ["Ru", 2.99, -11.93, -5.97], ["Ru", 2.99, -11.93, -2.98], ["Ru", 2.97, -11.94, 0.0], ["Ru", 2.99, -11.94, 2.99], ["Ru", 2.97, -8.96, -8.97], ["Ru", 2.99, -8.94, -5.98], ["Ru", 2.99, -8.94, -2.98], ["Ru", 2.97, -8.95, 0.01], ["Ru", 2.98, -8.95, 2.97], ["Ru", 2.98, -5.96, -8.96], ["Ru", 2.99, -5.96, -5.97], ["Ru", 2.99, -5.96, -2.98], ["Ru", 2.97, -5.96, -0.01], ["Ru", 2.98, -5.96, 2.99], ["Ru", 2.97, -2.99, -5.97], ["Ru", 2.98, -2.97, -2.98], ["Ru", 2.97, -2.98, 0.01], ["Ru", 2.99, 0.01, 0.01], ["Ru", 5.96, -14.9, -5.98], ["Ru", 5.97, -14.91, -2.99], ["Ru", 5.96, -11.92, -5.98], ["Ru", 5.96, -11.93, -2.98], ["Ru", 5.96, -11.93, 0.0], ["Ru", 5.96, -11.93, 2.99], ["Ru", 5.96, -8.96, -8.95], ["Ru", 5.97, -8.96, -5.97], ["Ru", 5.98, -8.95, -2.99], ["Ru", 5.97, -8.95, 0.0], ["Ru", 5.97, -8.95, 2.98], ["Ru", 5.97, -8.93, 5.96], ["Ru", 5.98, -5.96, -8.96], ["Ru", 5.96, -5.97, -5.98], ["Ru", 5.95, -5.96, -2.98], ["Ru", 5.97, -5.96, -0.01], ["Ru", 5.97, -5.98, 2.99], ["Ru", 5.96, -3.0, -5.97], ["Ru", 5.95, -2.97, -2.98], ["Ru", 5.97, -2.97, 0.01], ["Ru", 5.96, -2.98, 3.0], ["Ru", 5.97, 0.01, 0.01], ["Ru", 8.96, -14.89, -2.99], ["Ru", 8.96, -11.94, -5.98], ["Ru", 8.96, -11.94, -2.98], ["Ru", 8.95, -11.95, 0.0], ["Ru", 8.96, -11.93, 2.98], ["Ru", 8.94, -8.95, -5.96], ["Ru", 8.96, -8.95, -2.98], ["Ru", 8.96, -8.95, -0.01], ["Ru", 8.96, -8.95, 2.97], ["Ru", 8.96, -8.95, 5.97], ["Ru", 8.95, -5.96, -8.96], ["Ru", 8.95, -5.97, -5.97], ["Ru", 8.96, -5.96, -2.98], ["Ru", 8.96, -5.95, -0.01], ["Ru", 8.96, -5.98, 2.97], ["Ru", 8.96, -2.99, -5.97], ["Ru", 8.96, -2.97, -2.99], ["Ru", 8.96, -2.97, 0.0], ["Ru", 8.96, -2.98, 2.98], ["Ru", 8.96, 0.0, 0.01], ["Ru", 11.95, -14.91, -2.99], ["Ru", 11.93, -11.94, -5.98], ["Ru", 11.93, -11.94, -2.98], ["Ru", 11.95, -11.94, 0.0], ["Ru", 11.94, -11.92, 2.98], ["Ru", 11.92, -8.94, -5.98], ["Ru", 11.92, -8.95, -2.98], ["Ru", 11.94, -8.94, -0.01], ["Ru", 11.92, -8.94, 2.98], ["Ru", 11.93, -8.94, 5.97], ["Ru", 11.95, -5.97, -8.97], ["Ru", 11.93, -5.97, -5.98], ["Ru", 11.93, -5.96, -2.99], ["Ru", 11.94, -5.96, 0.0], ["Ru", 11.93, -5.97, 2.99], ["Ru", 11.94, -5.96, 5.96], ["Ru", 11.96, -2.99, -5.97], ["Ru", 11.96, -2.98, -3.0], ["Ru", 11.96, -2.99, 0.0], ["Ru", 11.93, -3.0, 2.99], ["Ru", 11.94, 0.0, 0.0], ["Ru", 11.93, 0.0, 2.99], ["Ru", 14.91, -14.9, -2.98], ["Ru", 14.92, -11.92, -2.99], ["Ru", 14.92, -11.92, 0.01], ["Ru", 14.91, -11.92, 2.99], ["Ru", 14.92, -8.96, -5.97], ["Ru", 14.92, -8.96, -2.98], ["Ru", 14.91, -8.95, 0.0], ["Ru", 14.91, -8.95, 2.98], ["Ru", 14.91, -8.95, 5.97], ["Ru", 14.92, -5.98, -5.97], ["Ru", 14.93, -5.96, -2.98], ["Ru", 14.92, -5.96, 0.0], ["Ru", 14.92, -5.97, 2.99], ["Ru", 14.91, -5.97, 5.96], ["Ru", 14.92, -2.98, -5.96], ["Ru", 14.93, -2.98, -2.98], ["Ru", 14.91, -2.98, 0.01], ["Ru", 14.91, -2.99, 2.97], ["Ru", 14.91, 0.01, 0.01], ["Ru", 14.91, 0.0, 2.99], ["W", 4.46, -7.46, -7.52], ["W", 7.48, -10.52, -4.46], ["W", 7.47, -10.44, 4.46], ["W", 7.46, -7.41, -4.44], ["W", 10.48, -4.45, -7.49], ["W", 1.46, -4.45, -4.45]]}, "run_times": ["relaxations with the learned potential PET-MAD, and not DFT, 4 runs (212 atoms): 18 to 30 s each on 4 vCPUs (AMD EPYC, Intel Xeon).", "PBEsol relaxation, in VASP, 4 runs (212 atoms): 563 to 1,587 s each on 32 vCPUs (AMD EPYC).", "r²SCAN single point with optical matrix elements, in VASP, 6 runs (212 atoms): 1,900 to 3,571 s each on 32 vCPUs (AMD EPYC).", "PBEsol single point with optical matrix elements, in VASP, 6 runs (212 atoms): 965 to 2,095 s each on 32 vCPUs (AMD EPYC, Intel Xeon).", "LDA single point with optical matrix elements, in VASP, 6 runs (212 atoms): 1,243 to 1,999 s each on 32 vCPUs (AMD EPYC)."]}